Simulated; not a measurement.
{"formula": "Ba6Hf5S16", "space_group": "I4/mmm", "property": "vacancy", "of": {"defect": "S vacancy", "charge": 0}, "method": {"name": "r²SCAN+rVV10 supercell, relaxed in a fixed cell", "program": "dft", "known_error": "In 25 pure metals the vacancy's energy was 0.3 eV from the measured one on average and up to 1.1 eV off, and five vacancies other than O's in compounds with a gap were 0.2 to 1.1 eV too low; no alloy or metallic compound was checked, and of magnetic compounds only two oxides, whose O vacancies were 0.3 and 0.9 eV too high."}, "notes": ["Only the neutral defect was calculated, though in a crystal with a gap a charged one may cost less.", "An element's sites are numbered in the order in which the structure lists them.", "The values leave out spin–orbit coupling."], "caution": "The crystal's structure or ground state is in some doubt; see the notes after the results.", "values": {"formation_energy_with_its_atom_put_in_its_element_eV": null, "element_as": null, "change_of_net_moment_muB": null}, "structure": {"cell": {"a": 4.968, "c": 55.343}, "sites": [["Ba", "4e", 0, 0, 0.2821], ["Ba", "4e", 0, 0, 0.3672], ["Ba", "4e", 0, 0, 0.4555], ["Hf", "2a", 0, 0, 0], ["Hf", "4e", 0, 0, 0.0903], ["Hf", "4e", 0, 0, 0.1813], ["S", "4c", 0, 0.5, 0], ["S", "4e", 0, 0, 0.045], ["S", "4e", 0, 0, 0.135], ["S", "4e", 0, 0, 0.2261], ["S", "8g", 0, 0.5, 0.0897], ["S", "8g", 0, 0.5, 0.1788]], "relaxed_in": "r²SCAN+rVV10", "starting_structure": "a calculated one from the Materials Project"}, "ground_state": {"method": "r²SCAN+rVV10", "program": "dft", "energy_above_hull_meV_per_atom": 17, "magnetic_order": "none"}, "notes_on_the_results": {"notes": ["Its energy isn't settled. Of the 115 atoms over 5.0 Å away, it moves 4 by more than the 0.5 Å that is allowed. The largest such move is S's 0.54 Å, so the supercell may be too small for it, or the crystal unstable. The crystal itself has a lower form, into which the defect lets it relax. With the atom put back, the supercell of 135 atoms relaxes to 7 meV per atom under the crystal, or 0.96 eV in all. There S has moved furthest, by 0.53 Å, and to within 0.1 Å the space group is P1. In a supercell of 135 atoms that repeats every 11.1 Å, the calculation gave 1.79 eV for the vacancy on S3, against orthorhombic S₈ (space group Fddd). That is after 0.85 eV was taken off, by an estimate, for electrons or holes that crowd the bands. The vacancy is set against the supercell relaxed without it, which lies 0.96 eV under the undistorted crystal. A lone vacancy's energy in this crystal may be very different, so nothing here counts as a value. A learned potential (PET-OMat) finds the crystal itself ready to distort, as DFT does, so DFT started from the undistorted crystal. Other minima weren't looked for, and one may be lower.", "The remaining notes are on the crystal's structure and ground state.", "At its size, the gap in r²SCAN+rVV10 is typically 20 to 40% too narrow, by our tests, and can be under half the real one."]}, "run_times": {"this_property": ["The learned potential PET-OMat, relaxations of a supercell with a vacancy (134 atoms, 6 defect positions): 3.9 min on 16 vCPUs (AMD EPYC).", "r²SCAN+rVV10 relaxation in a fixed cell, 6 runs (4 k-points): from 3.0 min (134 atoms, 10 steps) to 4.9 min (134 atoms, 13 steps) on 16 vCPUs, summing to 26 min.", "r²SCAN+rVV10 relaxation in a fixed cell (134 atoms, 4 k-points, 11 steps): 12 s on one H100 GPU.", "r²SCAN+rVV10 single point (134 atoms, 4 k-points, spin-polarised): 6 s on one H100 GPU.", "r²SCAN+rVV10 single point, 14 runs: from 2.1 min to 5.6 min (both of those: 134 atoms, 4 k-points, spin-polarised) on 16 vCPUs (AMD EPYC), summing to 55 min.", "r²SCAN+rVV10 single point, 2 runs (27 atoms): 37 s (20 k-points) and 90 s (80 k-points) on 4 vCPUs (Intel Xeon 6975P-C).", "Together these used 23 vCPU-hours and 18 s of an H100.", "Its runs, timed or not, include those on the perfect crystal, but not any shared ones behind its element's energy."]}}